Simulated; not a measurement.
{"kind": "a ferroelectric domain wall in a random alloy", "material": "Al₀.₅₀₀Sc₀.₅₀₀N", "phase": "wurtzite (P6₃mc), whose non-polar parent has flat hexagonal layers. That phase is assumed, and needn't be the stable one, nor switch in practice", "condition": "on its own relaxed lattice", "wall": "180° wall on (11-20), the armchair inversion boundary", "method": "Plane-wave PAW DFT at 0 K, with no applied field and no zero-point energy, in the DFT code, whose builds are named with the runs below. The main method is r²SCAN+rVV10, on whose forces the structures were relaxed. The periodic cell has 240 sites and two walls, and is 25 Å long. It holds one random arrangement (number 1), with the guests spread evenly over the planes, and its lattice is the single domain's, relaxed in the host's shape. The wall's energy is the mean of four walls, from two cells in which the domains have changed places, so that the alloy's local preference for either domain cancels. One wall was then put at four places, 1.7 Å apart, which climbing elastic bands join, with the wall held flat, so that all the rows of atoms in one plane reverse together. A wall that moves row by row meets lower barriers. The learned potential PET-MAD proposed starts and steps. It relaxed 6 shaken copies of each single domain, 11 of each place of the wall and several starting paths for each band, and DFT tried the lowest. A copy of a single domain in which a row had reversed wasn't counted, though in a rich alloy one can be lower. The values in r²SCAN, PBEsol, LDA and HSE06 are single points on the main method's structures, stretched as each one's lattice of the pure host is, which tend to agree better than separate relaxations would. In a rich alloy the pure host's stretch leaves the other methods under stress. The DFT code's energies are on a shifted 2×2×1 k-mesh, at a cutoff of 540 eV (510 in HSE06). Its search for lower electronic states was on for each of those points, which were closed shells, without spin.", "numerical_checks": "One arrangement in a small cell is only a sample. Along one series of AlScN the wall's energy strayed from a smooth trend by up to about 20%. Barriers hold only for the cell that is named, since in AlN eight lone defects' effects on one changed by 100% of their mean size, on average, in a cell of twice the area.", "series": ["The 180° wall on (11-20), the armchair inversion boundary, in AlN alloyed with Sc, in arrangement 1, changing the share of its Al that is replaced", "The 180° wall on (11-20), the armchair inversion boundary, in AlN with about 50% of its Al replaced, in arrangement 1, changing the guests"], "lab_check": "No measured barrier or binding energy was found, nor any directly measured wall energy, so those are unchecked. The main method met five of six marks on walls' structure and gap, which were set beforehand. At GaN's (10-10) wall one domain's Ga layers lie 7.5 pm along c from the other's N layers, against a measured 8 ± 1 (7% less), and the wall expands by 4.7 pm, against 0 ± 4, which is the miss (1.7% of the planes' spacing; Labat et al., doi:10.1021/acsnano.5b03857). That plane is lower than (11-20), as is seen. The gap there is unchanged within 0.4%, where luminescence suggests a fall of 0.55% (arXiv:1607.04036). That met its mark only barely, so small changes of a gap shouldn't be trusted. In GaN with 31% Sc, the steps between facing columns are 2% larger for the metals, and 15% smaller for N, than those imaged in a film that its authors modelled at that share (arXiv:2312.08645).", "doubts": ["Some of these results are doubtful; see the notes after them."], "wall_energy_mJ_per_m2": {"r²SCAN+rVV10": 125, "r²SCAN": 123, "PBEsol": 118, "LDA": 122, "HSE06": 119}, "agreement": "The methods agree on the sign of the wall's energy, and span 6% of the largest value.", "frame": "The wall lies in the xy plane, with the domain A above it and B below, and a step moves it upwards, so that B grows. From the non-polar parent, A's cations are shifted against its anions towards +x, and B's towards −x, and at a 90° wall both towards +z as well. A row is a line of atoms along x.", "steps": [{"band": 1, "cations_in_the_rows_that_reverse": {"Al": 4, "Sc": 2}, "barrier_upwards_and_downwards_eV": {"r²SCAN+rVV10": [0.431, 0.578], "r²SCAN": [0.443, 0.588], "PBEsol": [0.381, 0.499], "LDA": [0.384, 0.514], "HSE06": [0.434, 0.569]}}, {"band": 2, "cations_in_the_rows_that_reverse": {"Sc": 2, "Al": 4}, "barrier_upwards_and_downwards_eV": {"r²SCAN+rVV10": [0.646, 0.511], "r²SCAN": [0.66, 0.528], "PBEsol": [0.522, 0.451], "LDA": [0.545, 0.462], "HSE06": [0.631, 0.51]}}], "in_r²SCAN+rVV10": {"lattice_Å": {"a": 3.389, "c": 4.798}, "shift_between_the_domains_as_a_share_of_the_pure_host's": 0.631, "wall's_area_in_the_cell_Å2": 112.6, "pure_host's_wall_energy_mJ_per_m2": 299, "bonds_and_charges": {"about": "An ion's neighbours are the counter-ions within 1.27 times the mean of its three shortest bonds.", "in_a_single_domain": {"Al": {"ions_by_number_of_neighbours": {"4": 60}, "shortest_mean_longest_bond_Å": [1.843, 1.922, 2.036], "least_and_most_Bader_charge": [2.48, 2.5]}, "N": {"least_and_most_Bader_charge": [-2.48, -1.8]}, "Sc": {"ions_by_number_of_neighbours": {"4": 26, "5": 34}, "shortest_mean_longest_bond_Å": [1.995, 2.15, 2.642], "least_and_most_Bader_charge": [1.86, 1.91]}}, "within_2.9_Å_of_the_walls": {"Al": {"ions_by_number_of_neighbours": {"4": 32}, "shortest_mean_longest_bond_Å": [1.844, 1.923, 2.065], "least_and_most_Bader_charge": [2.48, 2.5]}, "N": {"least_and_most_Bader_charge": [-2.48, -1.81]}, "Sc": {"ions_by_number_of_neighbours": {"4": 5, "5": 27}, "shortest_mean_longest_bond_Å": [1.991, 2.175, 2.633], "least_and_most_Bader_charge": [1.87, 1.91]}}}}, "gap_on_the_k-mesh,_which_misses_Γ,_in_a_single_domain_and_with_the_walls_eV": {"r²SCAN+rVV10": [3.34, 3.11], "HSE06": [4.21, 3.98]}, "structure_in_r²SCAN+rVV10": {"about": "The atoms within 2.9 Å of the plane where the domains were joined, in Å.", "cell": [[9.595, 0.0, 0.0], [0.0, 11.74, 0.0], [-0.001, 2.892, 25.452]], "atoms": ["Sc -0.080 4.808 -2.554", "Al 2.200 6.727 -2.526", "N 0.312 6.808 -2.680", "N 2.548 4.843 -2.403", "Sc -0.058 10.765 -2.653", "Al 2.171 1.025 -2.471", "N 0.260 1.127 -2.534", "N 2.571 10.888 -2.577", "Sc 4.711 4.870 -2.513", "Al 7.039 6.783 -2.419", "N 5.155 6.890 -2.283", "N 7.366 4.909 -2.489", "Sc 4.765 10.767 -2.597", "Al 7.056 0.940 -2.687", "N 5.186 0.979 -2.735", "N 7.325 10.749 -2.698", "Al -0.257 1.961 -0.890", "Al 2.240 3.784 -0.804", "N 0.329 3.720 -0.857", "N 2.681 1.913 -0.832", "Sc 0.106 7.737 -0.842", "Sc 2.435 9.788 -0.829", "N 0.129 9.789 -0.898", "N 2.499 7.624 -0.849", "Sc 4.816 1.885 -0.942", "Al 7.014 3.913 -0.908", "N 5.105 3.874 -0.823", "N 7.376 2.012 -1.075", "Al 4.518 7.769 -0.777", "Sc 7.199 9.608 -0.920", "N 4.847 9.647 -0.728", "N 7.558 7.607 -0.841", "Sc 0.124 10.805 0.869", "Al 2.779 0.938 0.816", "N -0.176 1.130 0.853", "N 2.260 10.897 0.883", "Sc 0.180 4.732 0.912", "Al 2.641 6.727 0.870", "N -0.049 6.769 0.998", "N 2.481 4.762 0.913", "Al 5.171 10.620 0.886", "Sc 7.291 0.979 0.849", "N 4.787 0.725 0.826", "N 7.160 10.680 0.821", "Sc 4.956 4.931 0.894", "Al 7.631 6.717 0.814", "N 4.559 6.950 0.888", "N 7.262 4.844 0.736", "Al 0.360 7.734 2.533", "Sc 2.662 9.774 2.553", "N -0.093 9.570 2.550", "N 2.256 7.722 2.426", "Al 0.387 1.872 2.527", "Al 2.802 3.794 2.581", "N -0.148 3.636 2.580", "N 2.408 1.873 2.512", "Al 5.126 7.740 2.472", "Sc 7.371 9.628 2.566", "N 4.887 9.722 2.600", "N 7.008 7.615 2.342", "Sc 4.913 1.762 2.657", "Sc 7.349 3.729 2.543", "N 4.750 3.851 2.675", "N 6.954 1.709 2.746"]}, "notes_on_the_results": {"doubts": ["Band 3 has more humps than its images resolve, so a lower form or path may have been missed."]}, "run_times": ["r²SCAN+rVV10 relaxation of the unit cell, with starts or steps proposed by the learned potential PET-MAD, and its Berry phases (4 atoms): 26 s on 8 vCPUs (AMD EPYC).", "r²SCAN+rVV10 relaxations and elastic bands of a clean wall in the DFT code, with starts or steps proposed by the learned potential PET-MAD (60 atoms): 322 s on 8 vCPUs (AMD EPYC).", "r²SCAN+rVV10 single points, with a search for lower electronic states (60 atoms): 61 s on 8 vCPUs (AMD EPYC).", "r²SCAN+rVV10 relaxations of the alloy's two single domains, in the DFT code, with starts or steps proposed by the learned potential PET-MAD (240 atoms): 1,087 s on 16 vCPUs (AMD EPYC).", "r²SCAN+rVV10 relaxations of the alloy with the wall at one place, in the DFT code, with starts or steps proposed by the learned potential PET-MAD, 5 runs (240 atoms): 413 to 764 s each on 16 vCPUs (AMD EPYC, Intel Xeon).", "r²SCAN+rVV10 elastic bands of one step of the wall, in the DFT code, with starts or steps proposed by the learned potential PET-MAD, 3 runs (240 atoms): 1,745 to 2,424 s each on 16 vCPUs (AMD EPYC).", "r²SCAN+rVV10 single points, with a search for lower electronic states (240 atoms): 2,386 s on 16 vCPUs (AMD EPYC).", "r²SCAN relaxation of the unit cell, with starts or steps proposed by the learned potential PET-MAD, and its Berry phases (4 atoms): 22 s on 8 vCPUs (AMD EPYC).", "r²SCAN single points, with a search for lower electronic states (240 atoms): 2,416 s on 16 vCPUs (AMD EPYC).", "PBEsol relaxation of the unit cell, with starts or steps proposed by the learned potential PET-MAD, and its Berry phases (4 atoms): 20 s on 8 vCPUs (AMD EPYC).", "PBEsol single points, with a search for lower electronic states (240 atoms): 595 s on 16 vCPUs (AMD EPYC).", "LDA relaxation of the unit cell, with starts or steps proposed by the learned potential PET-MAD, and its Berry phases (4 atoms): 17 s on 8 vCPUs (AMD EPYC).", "LDA single points, with a search for lower electronic states (240 atoms): 378 s on 16 vCPUs (AMD EPYC).", "HSE06 relaxation of the unit cell, with starts or steps proposed by the learned potential PET-MAD (4 atoms): 19 s on 8 vCPUs (AMD EPYC).", "HSE06 single points, with a search for lower electronic states (240 atoms): 222 s on one H200."]}